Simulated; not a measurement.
{"formula": "BaHf(PO4)2", "space_group": "P-3m1", "property": "point defect", "of": {"defect": "Ba vacancy"}, "method": {"name": "r²SCAN supercell at one k-point, searched from several starting structures in PBEsol, corrected for its size, and set against HSE06's band edges", "program": "VASP 6.6.1, with our DFT code for the band edges and the permittivity, and pydefect 0.10.1 for the correction"}, "notes": ["Charges from +4 to −2 were calculated, in a supercell of 96 atoms whose images lie 10.5 Å apart. There, at one mean-value k-point, away from Γ, VASP relaxed 48 defect structures with PBEsol, and then, with r²SCAN, the best at each charge that the defect held. A relaxation stops, often at its first step in the second functional, once it is predicted to gain under 4 meV more in the first or 8 meV in the second, and that gain is counted. One that runs out of steps may have up to 50 meV left. The size correction (after Kumagai and Oba) uses a static permittivity of 8.9 to 13.9 by axis.", "The band edges are HSE06's, by our DFT code, 6.3 eV apart. Aligned by the mean electrostatic potential, HSE06's valence-band top lies 0.80 eV below r²SCAN's, and its conduction-band bottom 0.38 eV above r²SCAN's, whose gap is 5.08 eV with the supercell's settings. These values leave out spin–orbit coupling, which narrows the ground state's gap by 0.02 eV. Unless it is said below, a deep level stays put while those edges move, so its depth changes by that edge's shift.", "Each charge's spin was chosen at a k-point that splits degenerate levels, and in PBEsol unless another came close there, so a higher one may be the true one.", "The remaining notes are on the crystal's structure and ground state.", "The gap in r²SCAN is typically 20 to 30% too narrow, by our tests."], "caution": "Some of these results are doubtful; see the notes after them.", "values": {"stable_charges": null, "transition_levels": null, "formation_energy_with_fermi_level_at_valence_band_top_eV": null, "formation_energy_with_fermi_level_in_mid_gap_eV": null}, "structure": {"cell": {"a": 5.263, "c": 7.517}, "sites": [["Ba", "1a", 0, 0, 0], ["Hf", "1b", 0, 0, 0.5], ["P", "2d", "1/3", "2/3", 0.256], ["O", "2d", "1/3", "2/3", 0.0559], ["O", "6i", 0.1752, 0.8248, 0.3292]], "relaxed_in": "r²SCAN", "starting_structure": "a calculated one from the Materials Cloud three-dimensional crystals database, as copied in the data set Massive Atomic Diversity"}, "ground_state": {"method": "r²SCAN", "program": "our DFT code", "energy_above_hull_meV_per_atom": 8, "magnetic_order": "none"}, "notes_on_the_results": {"notes": ["The defect's levels aren't settled, since at a charge of +4 a run didn't finish or didn't settle, and at a charge of 0 the whole cell rearranged. Started from the same rearrangement, the perfect supercell falls by 0.17 eV in PBEsol, so at the search's rough settings the crystal itself isn't stable.", "The study goes on without counting those runs of the defect, so none of the numbers below is settled. Started from the distortion around one of the defect's states, the perfect supercell falls by 0.11 eV in PBEsol, and each state's energy may hold a gain of that kind. As the Fermi level rises through the gap, the defect's charge goes from 0 to −1, then −2. (0/−1) lies 0.32 eV above the valence-band top and 5.95 eV below the conduction-band bottom. (−1/−2) lies 1.28 eV above the valence-band top and 4.98 eV below the conduction-band bottom. At a charge of 0 the hole has a wide orbital made of the band's own states, so that hole's energy is counted from the valence-band top, and moves with it from r²SCAN to HSE06. But one of the defect's orbitals is on the border between those that move with their band edge and those that don't, which leaves its donor level and its acceptor level unsettled.", "At a charge of −2, its 12 nearest O (at first 2.95 to 3.07 Å away) move by up to 0.2 Å outwards. At a charge of −1, with one unpaired electron and 53% of the atoms' spin on four O, its 12 nearest O (at first 2.95 to 3.07 Å away) move by up to 0.4 Å outwards and 0.2 Å inwards. At a charge of 0, with two unpaired electrons and 54% of the atoms' spin on five O, its 12 nearest O (at first 2.95 to 3.07 Å away) move by up to 0.4 Å outwards and 0.2 Å inwards.", "Formation energy, not settled: 0.76 eV with the Fermi level in mid-gap (5.42 eV at the valence-band top and −5.51 eV at the conduction-band bottom), under the conditions of growth that favour the defect most, with a chemical potential, counted from the element at 0 K, of −7.01 eV for Ba, in equilibrium with O₂ gas at 1000 K and 1 bar, solid BaHf₄(PO₄)₆ (structure by analogy) and solid Ba₂P₂O₇ from the Materials Project. Under the conditions that favour it least, it costs 3.03 eV more. Where the energy is below zero, the defect would form until it had moved the Fermi level.", "At a charge of −1 the defect can capture an electron from the conduction-band bottom, which frees 4.98 eV. Its luminescence isn't settled, since its levels aren't, so these numbers are only for information. The atoms then move, by 8.4 amu^½ Å in mass-weighted distance, and give 0.69 eV to phonons, so the emission peaks at 4.29 eV. Of that relaxation, 0.43 eV is the correction for the cell's size, mostly for the ions' polarisation beyond it. The motion and its forces are only those within the cell. By the forces that set off that motion, the phonons' mean energy is 99 meV, and so the Huang–Rhys factor is 7.0. That makes the band 0.61 eV wide at half its height in the cold, and 0.63 eV at 300 K. The two states' parabolas cross 6.7 eV up, which is the classical barrier to capture without light. Any error in HSE06's gap passes into these energies.", "At a charge of +4, +2 and 0 at least one starting structure didn't settle, or rearranged the whole cell, and is left out. At a charge of 0 or above, the vacancy's holes can bond the anions around it in many ways. So further starting structures brought those anions together, or moved one towards the empty site. The most promising new structures, if any, were also relaxed in r²SCAN, and count where it finds them clearly lower. A still lower one isn't ruled out. Not every starting structure settled in the search for a distortion that traps a hole at a charge of −2, so a lower state at a charge of −1 may have been missed.", "These further numbers aren't settled. Another state at a charge of 0 isn't counted, since the whole cell rearranged. If it is counted, then by r²SCAN's own states, at +4, +2, +1, 0, −1 and −2, (0/−1) lies 1.01 eV above the valence-band top. A rearranged cell's energy may include the 0.17 eV that the perfect supercell gains too. At a charge of −1 the search for a trapped hole found one that is bound by 2.06 eV, but without the hole that structure relaxes in PBEsol to 0.15 eV below the counted one at −2. The distortion that traps the hole costs 1.64 eV, so that its light would peak at 2.56 eV.", "The remaining notes are on the crystal's structure and ground state.", "The crystal lies 8 meV per atom above another structure of this formula, one from the Materials Project in space group C2/m."], "on_the_method": {"known_error": "This sort of defect wasn't checked systematically, but donors' levels deeper than 0.1 eV were 0.4 eV from measured ones on average, and anion vacancies' 0.6 eV; formation energies were 0.5 eV off for Schottky and Frenkel pairs, nearly all in halides, and a like calculation of neutral oxygen vacancies was 0.8 eV off."}}, "run_times": {"this_property": ["Our DFT code, r²SCAN single point (12 atoms, 75 k-points): 4 s on 4 vCPUs (AMD EPYC).", "Our DFT code, HSE06 single point with band energies (12 atoms, 36 k-points, bands at 1 k-point): 23 s on 16 vCPUs (AMD EPYC).", "Our DFT code, r²SCAN single point with band energies (12 atoms, 144 k-points, bands at 4 k-points): 5 s on 4 vCPUs (AMD EPYC).", "Our DFT code, r²SCAN DFPT Γ-point phonons, permittivity and Born charges with their ground state (12 atoms, 75 k-points, further k-points of its own for the field's response): 17 s on 16 vCPUs (AMD EPYC).", "pydefect, finite-size charge corrections, 52 runs: 2 to 4 s each on 4 vCPUs, summing to 2.3 min.", "Its runs, timed or not, include those on the perfect crystal, and any on an element, but not those behind its hull of competing phases."]}}